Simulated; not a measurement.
{"formula": "Co3Pt", "space_group": "I4/mmm", "property": "magnetic ground state among collinear orders", "method": {"name": "r²SCAN", "program": "dft", "known_error": "On metals of V to Ni other than oxides and halides in our tests, it told rightly whether a magnet has a net moment or is an antiferromagnet in 82 of 96, made strong magnets' net moments 14% too large on average, and gave moments to 13 of 22 that have no magnetic order. Its competing phases and elements may have used any of our builds. Put on one zero, their energies agreed within 0.13 meV per atom in nine of ten, but about one magnetic run in fifty ended in another state."}, "notes": ["The moments are spins alone, and a site's is that within a sphere whose radius is about 0.4 of its atom's shortest bond.", "A label such as Co1 counts that element's sites, in the structure's order.", "The values with spin–orbit coupling rest on a further run, with no atom moved and the spins started along c. All the others leave it out.", "Moments that are too large can reverse the polarisation's sign, as they do in iron.", "r²SCAN puts the magnetic metals Cr, Fe and Co too low in energy beside many of their compounds, so one that has been made can seem unstable, most of all where that element is among its competing phases.", "In our tests r²SCAN made most magnetic metals' net moments too large, a few by over half. A weak moment can be several times too large, and even a large one may not be real."], "caution": "Some of these results are doubtful; see the notes after them.", "structure": {"cell": {"a": 3.66, "c": 7.257}, "sites": [["Co", "2a", 0, 0, 0], ["Co", "4d", 0, 0.5, 0.25], ["Pt", "2b", 0, 0, 0.5]], "relaxed_in": "r²SCAN", "starting_structure": "a calculated one from the Alexandria database"}, "values": {"magnetic_order": "ferromagnetic", "kind_of_order_is_decided_in_this_method": true, "net_moment_μB_per_formula_unit": 6.26, "magnetisation_T": 1.5, "site_moments_μB": {"Co1": 2.0, "Co2": 2.12, "Pt": 0.38}, "spin_polarisation_at_fermi_level_percent": -70, "with_spin_orbit": {"sizes_of_spin_moments_μB": {"Co": {"from": 1.99, "to": 2.11}, "Pt": 0.37}, "net_spin_moment_μB_per_formula_unit": 6.22}, "without_it_on_the_same_k_points": {"sizes_of_spin_moments_μB": {"Co": {"from": 2.0, "to": 2.12}, "Pt": 0.37}, "net_spin_moment_μB_per_formula_unit": 6.23}, "list_of_orders": [{"order": "parallel spins", "energy_meV_per_magnetic_atom": 0}, {"order": "spins opposed in 1/4 of the Co1–Co2 pairs at 2.58 Å and 1/4 of the Co2–Co2 pairs at 2.58 Å", "energy_meV_per_magnetic_atom": 171}, {"order": "spins opposed in half of the Co1–Co2 pairs at 2.58 Å and none of the Co2–Co2 pairs at 2.58 Å", "energy_meV_per_magnetic_atom": 186}, {"order": "spins opposed in all of the Co1–Co2 pairs at 2.58 Å and none of the Co2–Co2 pairs at 2.58 Å", "energy_meV_per_magnetic_atom": 364}]}, "measured": ["Measured on Co3Pt (phase not stated): saturation magnetisation 1.382 T.", "Measured on Co3Pt (phase not stated): saturation magnetisation 1.382 T (chemically ordered)."], "ground_state": {"method": "r²SCAN", "program": "dft", "energy_above_hull_meV_per_atom": 51}, "notes_on_the_results": {"notes": ["By their coarse meshes of k-points, the list's energies can be several meV off.", "The polarisation is averaged over about 0.1 eV, and is negative since it favours the minority spin.", "The crystal lies 51 meV per atom above another structure of this formula, one from the Materials Project in space group P6_3/mmc.", "This is the lowest state found from 12 collinear starts. The list's distances and energies, per Co, are from rougher runs with fewer k-points, on the structure relaxed from parallel spins. With the two compared states relaxed and with the full k-points, the best other state of short period (spins opposed in half of the Co1–Co2 pairs at 2.58 Å and none of Co2–Co2 at 2.58 Å) lies 156 meV per Co higher. An order that turns over less often, as with two layers up and two down, or unevenly, as with one spin in four, lies closer to parallel spins, at +133 meV per Co with the full k-points, but isn't counted as the best other state. The list leaves out further states, from +203 up."]}}